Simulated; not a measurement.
{"formula": "La3Si", "space_group": "Cmcm", "property": "orbital make-up of the electronic states", "method": {"name": "r²SCAN, with Löwdin's projections of the states", "program": "our DFT code", "known_error": "In our tests on 61 crystals, our DFT code and VASP agreed within 0.05 eV on a centre and 1 point on a share nine times in ten, but another choice of orbitals often changes a share by 10 to 60% of itself, and typically moves a centre by 0.1 eV, or by 0.3 for an early metal's d and 0.7 for a metal's p."}, "notes": ["Our DFT code projects the states on free atoms' orbitals, made orthogonal by Löwdin's method, and our own script averages over energy, so counts and shares are approximate.", "A shell's centre is the mean energy of the middle 80% of its filled states, over all its element's atoms, and its marks are the means around their 10% and 90% points. Its count includes its share of the bonds, so a formally empty shell has one too.", "Energies are from the Fermi level, and states are counted down to −12 eV, or −17 for La 5d and Si 3p. A shell may have gaps between its marks, so its centre is a mean and needn't be a level. Weight in a distant band can pull a mark far out, and the centre too.", "Densities of states are of both spins, and are converged to about 5%, except beside narrow peaks and in dips. Those at the Fermi level are averaged over about 0.1 eV, so beside a steep edge they take in its tail.", "The rest of the states lies in shells that aren't named, such as most elements' outer s, or in no orbital, as between the atoms. Most metals' empty p shells aren't projected on, so their neighbours' counts and shares take in part of that weight.", "The d shell of La is wide enough to take in part of the neighbours' states, so its weight in the filled states and at the Fermi level can be too high.", "The f shell of La is empty in the free atom, so its count is mixed in from other states, and its weight in the filled states and at the Fermi level depends much on the projection.", "The remaining notes are on the crystal's structure and ground state.", "r²SCAN can give a metal moments that are too large, or that the real one lacks, and can choose the wrong order."], "structure": {"cell": {"a": 4.273, "b": 12.669, "c": 9.7}, "sites": [["La", "4c", 0, 0.0731, 0.25], ["La", "8f", 0, 0.3541, 0.0515], ["Si", "4c", 0, 0.7543, 0.25]], "relaxed_in": "r²SCAN", "starting_structure": "a calculated one from the Alexandria database"}, "values": {"filled_shells": {"La 5d": {"electrons_per_atom": 2.2, "centre_eV": -1.29, "lower_mark_eV": -3.9, "upper_mark_eV": -0.3}, "La 4f": {"electrons_per_atom": 0.1, "centre_eV": -1.01, "lower_mark_eV": -2.9, "upper_mark_eV": -0.2}, "Si 3p": {"electrons_per_atom": 2.9, "centre_eV": -1.85, "lower_mark_eV": -2.6, "upper_mark_eV": -0.8}}, "states_at_the_fermi_level_per_eV_per_atom": 0.65, "mean_states_per_eV_per_atom_in_ranges_from_the_fermi_level": {"−1.5 to 0 eV": 0.97, "−0.3 to 0 eV": 0.73, "0 to 0.3 eV": 0.84, "0 to 1.5 eV": 1.42}, "shares_at_the_fermi_level_percent": {"La 5d": 73, "La 4f": 8, "Si 3p": 6, "the rest": 13}, "states_at_the_fermi_level_per_eV_per_atom_of_its_element": {"La 5d": 0.64, "La 4f": 0.066, "Si 3p": 0.16}}, "ground_state": {"method": "r²SCAN", "program": "our DFT code", "energy_above_hull_meV_per_atom": 0, "magnetic_order": "antiferromagnetic"}, "notes_on_the_results": {"notes": ["Within 1.5 eV of the Fermi level the density of states, per eV and atom and averaged over about 0.1 eV, is highest (2.07) at the upper end of that range. Within 1.5 eV of the Fermi level it is lowest (0.53) at −1.25 eV."]}, "run_times": {"this_property": ["Our DFT code, r²SCAN single point with density of states, 2 runs (16 atoms, 96 k-points, 630-point k-mesh for the density of states, spin-polarised): 85 to 92 s each on 16 vCPUs (AMD EPYC)."]}}